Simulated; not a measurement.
{"formula": "HfZr2Ir2CuAl3", "space_group": "Amm2", "property": "relaxed structure and formation energy", "method": {"name": "r²SCAN", "program": "dft", "known_error": "On alloys and other crystals with few anions or none in our tests, it missed measured formation enthalpies by 0.05 eV per atom and volumes by 1.5% on average. Its competing phases and elements may have used any of our builds. Put on one zero, their energies agreed within 0.13 meV per atom in nine of ten, but about one magnetic run in fifty ended in another state."}, "notes": ["A learned potential took the relaxation's first steps, and DFT finished it. No distortion of lower symmetry was looked for, except any that an order of spins or orbitals brings, so the crystal may be unstable against one.", "The values with spin–orbit coupling rest on a further run, with no atom moved. All the others leave it out.", "The hull is built from a list of measured and predicted phases of these elements, in the same method. Most of those were relaxed by a learned potential and then loosely by DFT, which in a few left the potential's cell as it was.", "In our tests the cohesive energies of 22 transition metals missed by 0.4 eV per atom on average, and a compound carries its elements' errors in proportion.", "The states at the Fermi level are averaged over about 0.1 eV.", "A label such as Al1 counts that element's sites, in the structure's order.", "Our list of phases has no other structure of this formula, so none was compared."], "values": {"formation_energy_eV_per_atom": -0.821, "energy_above_hull_meV_per_atom": 39, "cohesive_energy_eV_per_atom": 6.01, "band_gap_eV": 0.0, "states_at_fermi_level_per_eV_per_atom": 0.27, "unenhanced_sommerfeld_coefficient_mJ_per_K2_per_mol_of_atoms": 0.63, "density_g_per_cm3": 9.69, "volume_Å3_per_atom": 16.95, "magnetic_order": "none", "formation_energy_with_spin_orbit_eV_per_atom": -0.822, "band_gap_with_spin_orbit_eV": 0.0, "states_at_fermi_level_with_spin_orbit_per_eV_per_atom": 0.24, "dimensions_of_bonding": 3, "is_polar": true, "nearest_neighbours_Å": {"Cu–Al": 2.5, "Ir–Al": 2.71, "Hf–Ir": 2.76, "Zr–Ir": 2.78}, "neighbours": {"Hf": "4 Ir at 2.76 Å, 1 Cu at 2.89 Å, 6 Al (2 at 3.00 and 4 at 3.05 Å) and 2 Hf at 3.41 Å", "Zr": "4 Ir at 2.78 Å, 1 Cu at 2.89 Å, 6 Al (2 at 2.99, 2 at 3.05 and 2 at 3.06 Å) and 2 Zr at 3.41 Å", "Ir": "3 Al (2 at 2.71 and 1 at 2.74 Å), 2 Hf at 2.76 Å and 4 Zr at 2.78 Å", "Cu": "6 Al (4 at 2.50 and 2 at 2.51 Å), 1 Hf at 2.89 Å and 2 Zr at 2.89 Å", "Al1": "2 Cu at 2.51 Å, 2 Ir at 2.71 Å, 2 Hf at 3.00 Å and 4 Zr at 3.05 Å", "Al2": "2 Cu at 2.50 Å, 2 Ir at 2.71 and 2.74 Å, 4 Zr (2 at 2.99 and 2 at 3.06 Å) and 2 Hf at 3.05 Å"}, "shortest_distances_of_other_pairs_Å": {"Al–Al": 3.16, "Ir–Ir": 3.41, "Cu–Cu": 3.41, "Hf–Zr": 3.79}, "lowest_mixture_of_other_formulas": [{"formula": "Zr6Ir5Al7", "space_group": "P6_3/mcm", "share_of_atoms": 0.667, "formation_energy_eV_per_atom": -1.01, "structure_is_by_analogy": true}, {"formula": "Hf3IrCu2Al3", "space_group": "P-62m", "share_of_atoms": 0.142, "formation_energy_eV_per_atom": -0.643, "structure_is_from": "OQMD"}, {"formula": "Hf6Cu16Al7", "space_group": "Fm-3m", "share_of_atoms": 0.107, "formation_energy_eV_per_atom": -0.364, "structure_is_by_analogy": true}, {"formula": "Hf2IrCu", "space_group": "P2_1/m", "share_of_atoms": 0.082, "formation_energy_eV_per_atom": -0.662, "structure_is_by_analogy": true}, {"formula": "HfIrAl", "space_group": "Pnma", "share_of_atoms": 0.003, "formation_energy_eV_per_atom": -1.016, "structure_is_from": "OQMD"}], "energy_above_that_mixture_meV_per_atom": 39}, "structure": {"cell": {"a": 3.413, "b": 12.426, "c": 7.193}, "sites": [["Hf", "2a", 0, 0, 0], ["Zr", "4d", 0, 0.2013, 0.3964], ["Ir", "4e", 0.5, 0.1652, 0.0968], ["Cu", "2a", 0, 0, 0.5987], ["Al", "2b", 0.5, 0, 0.3426], ["Al", "4e", 0.5, 0.1273, 0.7261]], "relaxed_in": "r²SCAN", "before_relaxation": {"source": "a calculated one from the Open Quantum Materials Database", "space_group": "Amm2", "cell": {"a": 3.452, "b": 12.454, "c": 7.201}, "sites": [["Hf", "2a", 0, 0, 0], ["Zr", "4d", 0, 0.2011, 0.3963], ["Ir", "4e", 0.5, 0.1646, 0.0962], ["Cu", "2a", 0, 0, 0.5994], ["Al", "2b", 0.5, 0, 0.3424], ["Al", "4e", 0.5, 0.1283, 0.7262]]}}, "notes_on_the_results": {"notes": ["The formation energy is relative to hcp Hf, ω-Zr (lower in r²SCAN than its usual form), fcc Ir, fcc Cu and fcc Al.", "No lower state came from starting with parallel or opposed spins.", "Its electrons could fill whole bands, but these overlap the next by at least 1.47 eV."]}, "run_times": {"relaxation_and_ground_state": ["The learned potential PET-MAD, first guess at the structure, which DFT may not use (9 atoms): 14 s on 4 vCPUs (AMD EPYC).", "r²SCAN single point, 8 runs (9 atoms): from 11 s (224 k-points, light settings) to 32 s (576 k-points) on 4 vCPUs (AMD EPYC), summing to 2.6 min.", "r²SCAN single point, 5 runs (spin-polarised, light settings): from 15 s (9 atoms, 224 k-points) to 20 s (18 atoms, 5×5×5 k-mesh) on 16 vCPUs (AMD EPYC), summing to 90 s.", "r²SCAN relaxation, 2 runs (9 atoms): 15 s (275 k-points, 6 steps) and 23 s (576 k-points, 5 steps) on 16 vCPUs (AMD EPYC).", "r²SCAN single point with band energies (9 atoms, 288 k-points, bands at 228 k-points): 14 s on 16 vCPUs (AMD EPYC).", "r²SCAN single point with density of states (9 atoms, 144 k-points, 1,152-point k-mesh for the density of states): 13 s on 16 vCPUs (AMD EPYC).", "r²SCAN+SOC single point with density of states (9 atoms, 144 k-points, 1,152-point k-mesh for the density of states): 37 s on 16 vCPUs (AMD EPYC).", "Together these used 63 vCPU-minutes."]}}